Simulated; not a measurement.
{"formula": "Na3Sr2TaO6", "space_group": "C2/m", "property": "Bader charges", "method": {"name": "r²SCAN, with Bader's analysis of the density", "program": "our DFT code", "known_error": "In our tests on over 100 crystals, our DFT code's and VASP's mean charges of an element differed by 0.01 e in the median, and by about 0.3 e at most, in perchlorates, where our DFT code's match a calculation with all the electrons."}, "notes": ["A Bader charge is not an oxidation state: in a salt it's usually smaller, and in an alloy it also counts how the atoms share the space.", "Our own script averages the atoms' charges, and gives any maximum of the density on a bond between two like atoms of a non-metal or metalloid to those atoms.", "The values leave out spin–orbit coupling.", "The remaining notes are on the crystal's structure and ground state.", "In a wide-gap oxide of Ti, V, Nb, Ta, Mo or W, the gap in r²SCAN is typically 0 to 15% below the measured edge of absorption, by our tests."], "values": {"mean_charges_e": {"Na": 0.87, "Sr": 1.55, "Ta": 2.94, "O": -1.44}, "mean_basin_volumes_Å3": {"Na": 8.9, "Sr": 16.6, "Ta": 9.2, "O": 17.0}}, "structure": {"cell": {"a": 5.977, "b": 10.498, "c": 5.799, "beta": 109.74}, "sites": [["Na", "2a", 0, 0, 0], ["Na", "4g", 0, 0.3533, 0], ["Sr", "4h", 0, 0.1683, 0.5], ["Ta", "2d", 0, 0.5, 0.5], ["O", "4i", 0.2863, 0, 0.7046], ["O", "8j", 0.2064, 0.3629, 0.7151]], "relaxed_in": "r²SCAN", "starting_structure": "a calculated one, made by putting other elements into a structure from the Materials Project or the Crystallography Open Database and relaxing it with the learned potential PET-OMat"}, "ground_state": {"method": "r²SCAN", "program": "our DFT code", "energy_above_hull_meV_per_atom": 22, "magnetic_order": "none"}, "run_times": {"this_property": ["Our DFT code, r²SCAN single point with Bader charges (12 atoms, 240 k-points): 20 s on 4 vCPUs (AMD EPYC)."]}}